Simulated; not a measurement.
{"material": "amorphous SiO₂/largely crystalline HfO₂ with an oxide layer of 50% Pr and 50% Ti, at 3.6×10¹⁴ cations/cm²", "family": "thinner and thicker dipole layers between amorphous silica and largely crystalline hafnia", "design": {"dopant": "Pr", "codopant": "Ti", "share": 50, "cations": 4}, "added_cations_1e14_per_cm2": {"Pr": 1.81, "Ti": 1.81}, "method": "Learned potentials made this structure. NEP89 quenched the two films, and PET-MAD relaxed them, and then, with every mass set to 25 u, melted the middle of the stack at 5000 K, held it at 3200 K for 4.5 ps, cooled it to 1400 K in 9 ps and then to 100 K, and relaxed it. r²SCAN in our DFT code at 500 eV (PAW, Γ point, dipole correction) then relaxed it for up to 12 steps, towards 0.12 eV/Å. Atoms tagged 0 stayed where the potentials put them, and those tagged 2 moved as one body. The undoped stacks' and crystalline oxides' values were calculated beforehand in our DFT code, with the same PAW files. A threshold shift is the vacuum step of a blank, which is the same stack with a layer of HfO₂, less this stack's. The learned potential is poor for open 4f shells, so it melted La in place of Pr, and only the DFT relaxation tells the two apart. There Pr is trivalent, with its 4f electrons held in the core, so their levels are left out of the gap. The blank's layer has as many cations as this one. What HSE06 adds to the blank is taken from a blank with eight. No cell was tested for whether bonds still join the silica to the hafnia.", "check_against_measurements": "At this dose the method failed its check. With La, Al and Y, mean shifts from the blank were 0.165 V off, where predicting no shift gives 0.166, though the three came out in the measured order. From the stack with no layer, which wasn't the check's zero, they were 0.05 V off. The measured values were interpolated or scaled from other doses, and the other elements and quantities are unchecked at this one. No measured shift was compared for Pr. Measured with Ti alone, in other stacks: about +0.25 V for 1 nm of its oxide (Maeng et al., Applied Physics Letters 96, 082905, 2010).", "limits": "There is no silicon channel, gate metal or fixed charge, and the layer was put at the interface by hand. The potentials have no explicit long-range electrostatics. PET-MAD's energies favour large dipoles more than r²SCAN's do, so it probably exaggerates differences between layers. The slab's free faces can set its gap. The melt's height is fixed by an assumed volume for each oxide, which the added thickness mostly repeats.", "note": "This is one small glass. Its step scatters from glass to glass by 0.6 to 1.2 V, depending on the layer, so only the mean of many is a prediction. A state's shares are as our DFT code divides it among the atoms, and another division would give other shares.", "caution": "Some of these results are doubtful; see the notes after them.", "zero_of_the_shifts": "The blank only adds HfO₂ to HfO₂, which should shift nothing, yet its vacuum step lies 0.21 ± 0.05 V from that of the stack with no layer, for an unknown cause. So the zero of these shifts is unsure by about that much, and those from the blank were mostly more negative than the measured ones.", "threshold_shift_of_all_cells_V": {"mean": -0.266, "standard_error": 0.067, "cells": 128, "mean_from_the_stack_with_no_layer": -0.053}, "r2SCAN": {"vacuum_step_hafnia_less_silica_eV": -0.612, "slab_gap_eV": 3.328, "highest_filled_state_shares": {"Si": 0.0, "O": 0.96, "Hf": 0.04, "Ti": 0.0, "Pr": 0.0}, "lowest_empty_state_shares": {"Si": 0.0, "O": 0.21, "Hf": 0.06, "Ti": 0.72, "Pr": 0.01}, "threshold_shift_V": -0.076, "largest_force_left_eV_per_angstrom": 0.272, "dopants": {"Pr": {"effective_coordination_number": 5.3, "oxygen_bond_angstrom": 2.448, "share_of_its_oxygens_on_Si": 0.22, "share_of_its_oxygens_on_Hf": 0.67}, "Ti": {"effective_coordination_number": 4.18, "oxygen_bond_angstrom": 1.883, "share_of_its_oxygens_on_Si": 0.3, "share_of_its_oxygens_on_Hf": 0.8}}, "Si_O_Si_bridges": 43, "oxygens_on_one_Si": 10, "O_O_bonds": 0}, "structure_from_the_learned_potentials": {"cell_angstrom": [10.5, 10.5, 28.0], "elements": "Si O O O O O O O O O Si O Si O O Si Si Si O O O O Si O O O O O Si O O Si O O O Si Si O O O O O O O O Si O Si O O Si Si Si O Si Si Si Si O O Si O O Si O O O Si O O Si O O O Hf Hf Hf O O Hf Hf O O O O Hf O O O Hf O O Hf O O O Hf O O Hf Hf Hf O Hf O O O O Hf O Hf O O O Hf Hf O O O O Hf O Hf O Hf O O O O Hf O O O O O O O Hf O O O O Hf Hf O Ti O O O Ti O Pr O Pr O", "tags": "10111111100010110000100100100100111111000100100010111111100011001100011121121111111122221112121212122121122122222111212221212212122211211121122211111111111", "positions_angstrom": [[6.246, 4.464, 11.73], [1.604, 3.578, 8.698], [8.837, 1.725, 9.73], [1.384, 3.109, 11.149], [7.43, 5.655, 12.025], [6.868, 9.26, 12.116], [7.324, 1.227, 11.888], [5.097, 5.161, 10.834], [5.222, 0.275, 10.784], [5.848, 6.997, 9.06], [1.526, 3.075, 7.164], [8.261, 9.441, 5.433], [8.168, 2.316, 11.076], [1.726, 1.472, 7.099], [2.157, 7.82, 12.657], [8.396, 9.2, 11.568], [8.939, 3.014, 6.079], [4.393, 4.19, 7.106], [9.164, 0.213, 7.556], [5.529, 4.785, 6.048], [2.946, 9.778, 10.229], [5.599, 0.946, 6.262], [9.341, 0.075, 5.939], [9.412, 10.026, 12.523], [7.541, 5.536, 7.618], [2.897, 3.779, 6.501], [0.465, 0.764, 16.946], [0.413, 10.182, 5.677], [8.28, 0.438, 8.877], [1.797, 5.728, 11.239], [4.138, 5.215, 8.339], [7.196, 8.347, 6.065], [9.902, 5.145, 11.32], [8.887, 7.622, 11.994], [0.974, 0.804, 9.746], [9.374, 10.24, 14.142], [1.489, 9.709, 9.542], [5.733, 3.8, 13.076], [1.435, 9.415, 7.917], [3.192, 10.084, 6.029], [8.231, 4.339, 5.376], [9.329, 2.748, 12.11], [5.116, 2.912, 7.802], [6.744, 0.899, 8.592], [8.49, 6.66, 9.682], [7.1, 5.345, 6.058], [7.702, 2.66, 7.103], [7.386, 6.855, 8.561], [1.027, 8.298, 10.291], [7.171, 6.848, 5.378], [0.873, 4.536, 11.764], [4.594, 6.114, 9.618], [1.794, 2.283, 9.807], [7.141, 3.526, 10.727], [4.076, 0.284, 9.696], [8.726, 6.2, 11.171], [6.08, 0.219, 12.146], [1.708, 10.411, 6.66], [7.702, 8.119, 7.595], [9.097, 1.572, 5.288], [1.204, 0.777, 15.526], [0.622, 4.528, 16.619], [4.488, 10.1, 8.258], [6.295, 1.896, 7.4], [8.441, 9.672, 9.987], [0.473, 10.066, 14.618], [5.653, 8.899, 6.083], [4.717, 10.113, 6.648], [10.487, 3.394, 6.59], [3.352, 1.77, 9.67], [2.138, 7.324, 11.111], [3.497, 7.161, 10.195], [4.736, 5.989, 22.712], [6.806, 2.49, 16.753], [1.777, 7.596, 14.611], [6.174, 9.492, 21.186], [1.804, 7.741, 18.522], [3.446, 8.93, 18.034], [0.822, 4.296, 13.395], [10.332, 4.009, 18.589], [5.013, 7.605, 18.7], [1.358, 2.792, 18.976], [1.181, 7.564, 16.655], [6.073, 5.883, 19.05], [2.294, 5.991, 22.661], [0.924, 2.491, 21.18], [9.986, 9.491, 22.712], [5.06, 0.742, 20.894], [0.643, 5.994, 18.959], [4.771, 6.524, 15.495], [3.18, 3.378, 16.036], [10.309, 7.741, 20.898], [9.83, 6.547, 16.75], [5.061, 7.74, 20.899], [3.562, 8.245, 15.357], [10.31, 4.242, 20.896], [6.272, 0.936, 18.1], [2.294, 2.491, 22.654], [7.952, 6.794, 15.988], [8.84, 4.239, 22.289], [6.177, 2.491, 21.19], [6.832, 4.258, 17.877], [9.986, 5.99, 22.712], [7.556, 8.798, 16.651], [2.75, 5.804, 14.869], [5.06, 4.24, 20.898], [2.336, 0.738, 20.698], [8.721, 4.965, 17.716], [0.925, 5.992, 21.186], [2.294, 9.494, 22.659], [3.588, 4.238, 22.286], [7.545, 2.493, 22.668], [7.588, 4.236, 20.705], [5.923, 2.767, 19.064], [9.65, 3.022, 13.98], [8.135, 6.462, 14.075], [7.588, 0.746, 20.705], [5.884, 10.249, 16.334], [7.587, 7.74, 20.704], [4.735, 9.49, 22.71], [3.588, 0.739, 22.284], [9.248, 2.369, 18.789], [6.174, 5.989, 21.188], [3.404, 6.366, 18.428], [3.589, 7.739, 22.287], [7.545, 9.494, 22.659], [9.165, 8.15, 17.658], [2.338, 4.242, 20.7], [0.761, 9.463, 19.093], [8.839, 7.74, 22.288], [9.988, 2.489, 22.709], [10.309, 0.74, 20.894], [8.148, 0.034, 17.7], [0.962, 2.272, 14.856], [4.735, 2.488, 22.712], [2.773, 0.403, 15.564], [6.012, 9.44, 19.006], [9.898, 0.483, 18.529], [7.545, 5.992, 22.661], [5.434, 4.862, 16.57], [8.494, 4.545, 14.418], [2.337, 7.74, 20.704], [0.925, 9.491, 21.184], [8.84, 0.74, 22.288], [6.114, 6.69, 14.152], [4.017, 10.026, 16.635], [10.231, 6.834, 14.686], [5.75, 7.693, 16.862], [4.276, 1.067, 17.663], [1.821, 4.135, 15.278], [5.334, 0.629, 13.477], [5.374, 2.404, 14.896], [8.395, 9.147, 14.837], [3.466, 3.729, 18.575], [8.924, 1.245, 14.529]]}, "structure_after_r2SCAN": {"cell_angstrom": [10.5, 10.5, 28.0], "elements": "Si O O O O O O O O O Si O Si O O Si Si Si O O O O Si O O O O O Si O O Si O O O Si Si O O O O O O O O Si O Si O O Si Si Si O Si Si Si Si O O Si O O Si O O O Si O O Si O O O Hf Hf Hf O O Hf Hf O O O O Hf O O O Hf O O Hf O O O Hf O O Hf Hf Hf O Hf O O O O Hf O Hf O O O Hf Hf O O O O Hf O Hf O Hf O O O O Hf O O O O O O O Hf O O O O Hf Hf O Ti O O O Ti O Pr O Pr O", "tags": "10111111100010110000100100100100111111000100100010111111100011001100011121121111111122221112121212122121122122222111212221212212122211211121122211111111111", "positions_angstrom": [[6.301, 4.536, 11.663], [1.604, 3.578, 8.698], [8.844, 1.738, 9.708], [1.429, 3.161, 11.13], [7.478, 5.717, 11.958], [6.961, 9.317, 12.146], [7.32, 1.294, 11.843], [5.088, 5.222, 10.838], [5.261, 0.211, 10.744], [5.848, 6.997, 9.06], [1.526, 3.075, 7.164], [8.261, 9.441, 5.433], [8.175, 2.379, 11.037], [1.726, 1.472, 7.099], [2.29, 7.98, 12.483], [8.464, 9.251, 11.546], [8.939, 3.014, 6.079], [4.393, 4.19, 7.106], [9.164, 0.213, 7.556], [5.529, 4.785, 6.048], [2.923, 9.801, 10.226], [5.599, 0.946, 6.262], [9.341, 0.075, 5.939], [9.549, 10.102, 12.393], [7.541, 5.536, 7.618], [2.897, 3.779, 6.501], [0.79, 0.894, 16.736], [0.413, 10.182, 5.677], [8.28, 0.438, 8.877], [1.855, 5.806, 11.159], [4.138, 5.215, 8.339], [7.196, 8.347, 6.065], [9.958, 5.209, 11.189], [8.948, 7.672, 11.971], [0.971, 0.839, 9.733], [9.574, 10.325, 14.015], [1.469, 9.746, 9.529], [5.833, 3.852, 13.001], [1.435, 9.415, 7.917], [3.192, 10.084, 6.029], [8.231, 4.339, 5.376], [9.314, 2.873, 12.069], [5.116, 2.912, 7.802], [6.744, 0.899, 8.592], [8.522, 6.729, 9.648], [7.1, 5.345, 6.058], [7.702, 2.66, 7.103], [7.386, 6.855, 8.561], [0.986, 8.33, 10.23], [7.171, 6.848, 5.378], [0.914, 4.621, 11.657], [4.592, 6.132, 9.593], [1.816, 2.296, 9.806], [7.162, 3.59, 10.632], [4.083, 0.276, 9.699], [8.775, 6.258, 11.13], [6.111, 0.243, 12.115], [1.708, 10.411, 6.66], [7.702, 8.119, 7.595], [9.097, 1.572, 5.288], [1.456, 0.938, 15.293], [0.903, 4.737, 16.381], [4.488, 10.1, 8.258], [6.295, 1.896, 7.4], [8.455, 9.675, 9.956], [0.713, 10.17, 14.428], [5.653, 8.899, 6.083], [4.717, 10.113, 6.648], [10.487, 3.394, 6.59], [3.368, 1.771, 9.678], [2.168, 7.401, 10.985], [3.491, 7.224, 10.04], [5.401, 6.192, 22.385], [7.21, 2.717, 16.385], [1.887, 7.871, 14.421], [6.84, 9.695, 20.858], [2.225, 7.982, 18.201], [3.878, 9.279, 17.821], [0.877, 4.462, 13.282], [10.769, 4.185, 18.375], [5.403, 7.81, 18.449], [1.838, 2.991, 18.679], [1.422, 7.892, 16.445], [6.552, 6.143, 18.723], [2.959, 6.194, 22.334], [1.589, 2.694, 20.853], [10.651, 9.693, 22.385], [5.725, 0.944, 20.567], [1.17, 6.224, 18.667], [4.826, 6.639, 15.509], [3.403, 3.584, 15.682], [10.974, 7.944, 20.57], [10.131, 6.794, 16.632], [5.726, 7.943, 20.572], [3.746, 8.526, 15.196], [10.975, 4.444, 20.569], [6.652, 1.213, 17.708], [2.959, 2.694, 22.326], [8.205, 6.949, 15.986], [9.505, 4.442, 21.962], [6.842, 2.693, 20.863], [7.252, 4.486, 17.505], [10.651, 6.193, 22.385], [7.821, 9.003, 16.608], [2.879, 6.07, 14.686], [5.725, 4.442, 20.571], [3.001, 0.941, 20.371], [9.151, 5.168, 17.569], [1.59, 6.194, 20.859], [2.959, 9.697, 22.332], [4.253, 4.441, 21.959], [8.21, 2.696, 22.341], [8.253, 4.439, 20.378], [6.479, 3.0, 18.741], [9.746, 3.142, 13.925], [8.219, 6.64, 14.054], [8.253, 0.949, 20.378], [6.175, 10.457, 16.039], [8.252, 7.943, 20.377], [5.4, 9.693, 22.382], [4.253, 0.942, 21.956], [9.734, 2.53, 18.508], [6.839, 6.192, 20.861], [3.868, 6.671, 17.685], [4.254, 7.942, 21.96], [8.21, 9.697, 22.332], [9.513, 8.445, 17.533], [3.003, 4.445, 20.372], [1.253, 9.671, 18.8], [9.504, 7.943, 21.961], [10.653, 2.692, 22.382], [10.974, 0.943, 20.567], [8.509, 0.331, 17.33], [1.13, 2.409, 14.63], [5.4, 2.691, 22.385], [3.039, 0.633, 15.32], [6.603, 9.57, 18.608], [10.231, 0.6, 18.312], [8.21, 6.194, 22.334], [5.63, 4.94, 16.424], [8.665, 4.735, 14.386], [3.002, 7.943, 20.376], [1.59, 9.694, 20.857], [9.505, 0.943, 21.961], [6.236, 6.699, 14.186], [4.332, 10.1, 16.24], [10.458, 7.04, 14.564], [5.999, 7.938, 16.589], [4.699, 1.5, 17.226], [1.999, 4.371, 15.005], [5.298, 0.654, 13.397], [5.448, 2.472, 14.784], [8.62, 9.214, 14.71], [3.955, 3.645, 18.11], [9.127, 1.32, 14.41]]}, "notes_on_the_results": {"known_limit": "Where our DFT code holds a lanthanide's 4f shell in the core, it uses pslibrary's PAW files with an added f projector. That projector was set by agreement with VASP, so a repeat in VASP isn't wholly independent. "}, "run_times": ["melt and quench of 2 cells with the learned potential PET-MAD, 64 runs (155 atoms): 2,982 to 7,378 s each on 4 vCPUs (AMD EPYC, Intel Xeon).", "r²SCAN relaxation in our DFT code, 128 runs (155 atoms): 131 to 1,157 s each on 16 vCPUs (AMD EPYC, Intel Xeon).", "HSE06 single point in our DFT code, 4 runs (155 atoms): 582 to 663 s each on 16 vCPUs (AMD EPYC)."]}